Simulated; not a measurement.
{"formula": "AgTa2F12", "space_group": "P-1", "property": "lattice thermal conductivity", "of": {"temperature_K": 600}, "method": {"name": "the phonons' Boltzmann equation with three-phonon, four-phonon and isotope scattering but none by spins, and wave-like tunnelling between branches, on forces from r²SCAN+rVV10", "program": "The DFT code, phono3py 4.13 and FourPhonon 1.3, with our own scripts for the force constants", "known_error": "In our tests near 300 K, some in PBEsol, crystals that were too anharmonic for this method or had imaginary modes came out at 0.3 to 4 times the measured value."}, "notes": ["The forces are those of the ferromagnetic state that was calculated, at 0 K. Heat that the spins carry is left out, and so is their scattering of phonons. That scattering would lower the lattice's part, above all where the spins are disordered. In our test at 300 K, MnF₂, MnO and MnTe, and NiO and Fe₂O₃ with a U, came out at 0.7 to 1.4 times their measured conductivities, but Cr₂O₃ at 3.4 times.", "An element's sites are numbered in the order in which the structure lists them.", "Wavevectors q are in the reciprocal axes of the conventional cell.", "The values leave out spin–orbit coupling.", "The remaining notes are on the crystal's structure and ground state.", "Without a U, the gap in r²SCAN+rVV10 of a compound with moments on an open d shell can be several times too narrow.", "r²SCAN+rVV10 can choose the wrong magnetic order, or give one to a crystal that really has none."], "caution": "Some of these results are doubtful; see the notes after them.", "structure": {"cell": {"a": 4.975, "b": 5.417, "c": 8.782, "alpha": 76.56, "beta": 88.6, "gamma": 65.64}, "sites": [["Ag", "1a", 0, 0, 0], ["Ta", "2i", 0.2335, 0.5262, 0.7218], ["F", "2i", 0.1669, 0.2461, 0.2743], ["F", "2i", 0.1995, 0.2797, 0.9253], ["F", "2i", 0.1799, 0.2804, 0.6237], ["F", "2i", 0.2893, 0.7417, 0.8663], ["F", "2i", 0.2972, 0.7504, 0.545], ["F", "2i", 0.3525, 0.6907, 0.2242]], "relaxed_in": "r²SCAN+rVV10", "starting_structure": "a measured one from the Crystallography Open Database"}, "values": {"conductivity_W_per_m_K": null}, "ground_state": {"method": "r²SCAN+rVV10", "program": "dft", "energy_above_hull_meV_per_atom": 0, "magnetic_order": "ferromagnetic", "kind_of_order_is_decided_in_this_method": false}, "notes_on_the_results": {"notes": ["The conductivity isn't settled, since at 600 K the calculated widths of its phonons are on average 22.8% of their frequencies, counting none as over 100%, and we trust this perturbation theory only up to 8%. Without four-phonon scattering, whose calculated rates are unsure once they are so high, the mean width would be 9.4%. The fitted force constants give no imaginary phonon.", "Much of the heat would pass by tunnelling between modes, which this method overestimates in a crystal of weakly bound layers, chains or molecules. The solution itself came to 0.77 W/(m K), as a mean over directions. That and the figures below may be far off, and count as no values. In our tests, crystals that were too anharmonic mostly came out at 0.4 to 0.9 times their measured conductivities, but CuI at 4 times. The force constants were fitted to the forces in 142 randomly displaced supercells, with Born charges found by perturbation theory with PBEsol+U, on the crystal as relaxed in that, with a U of 5 eV on Ag.", "By direction, the solution came to 0.75 W/(m K) along a, 0.88 along b and 0.72 along c, and its principal values are 0.63, 0.78 and 0.88. The lowest lies 40° from the normal to b and c. The lowest isn't settled, since much of it is tunnelling between modes, which this method overestimates across weakly bound layers or chains.", "The heat capacity is 2.81 MJ/(m³ K). In displacements as large as classical thermal motion's, the cubic forces are 26% of the harmonic ones. The strongest bonds set that figure, which says little of a loosely held atom. Over all the modes, most of which carry little heat, the phonons' widths are on average 22.8% of their frequencies, and would be 9.4% without four-phonon scattering. Four-phonon collisions make 44% of the scattering of those that carry the heat.", "Half of the heat is carried by phonons below 35 cm⁻¹, and nine tenths below 494, in a spectrum that reaches 735. Half is carried by free paths of over 1.2 nm, in modes that hold 1.8% of the heat capacity. Half is carried by phonons that are faster than 1.5 km/s, and half by those that live longer than 0.97 ps. These medians follow whichever modes still carry the heat, so more scattering can raise them.", "By frequency, in steps of 100 cm⁻¹ from zero, the shares of the heat are 71, 7, 6, 0, 6, 4 and 5%, with 1% above 700. By branch, counted from the lowest at each wavevector, the first 6 carry 24, 21, 17, 2, 1 and 2%, and the other 39 together 32%.", "These are the 8 modes with the largest shares of the heat on this mesh of 495 wavevectors, each with its number of equivalent wavevectors, its frequency, speed and lifetime, and their joint share: branch 1 at q = (1/11, 0, 0), ×2, 6 cm⁻¹, 2.0 km/s, 10.0 ps, 2.5%; branch 1 at q = (0, 1/9, 0), ×2, 9 cm⁻¹, 1.7 km/s, 9.8 ps, 2.0%; branch 2 at q = (1/11, 1/9, 0), ×2, 13 cm⁻¹, 1.9 km/s, 6.8 ps, 1.7%; branch 3 at q = (0, 1/9, 0), ×2, 21 cm⁻¹, 2.7 km/s, 3.3 ps, 1.6%; branch 2 at q = (1/11, 0, 0), ×2, 12 cm⁻¹, 2.0 km/s, 6.4 ps, 1.5%; branch 3 at q = (1/11, 0, 0), ×2, 14 cm⁻¹, 2.3 km/s, 4.5 ps, 1.4%; branch 3 at q = (1/11, 1/9, 0), ×2, 20 cm⁻¹, 2.5 km/s, 3.4 ps, 1.4%; branch 3 at q = (0, 0, 1/5), ×2, 19 cm⁻¹, 2.3 km/s, 2.9 ps, 1.2%. The modes nearest Γ also stand for the longer waves that the mesh misses, so their shares, and those of the lowest frequencies, depend on the mesh. The four-phonon rates are sampled at random, so the lifetime and share of a mode that is scattered mostly that way can be far off.", "It would be 32% higher without four-phonon scattering, the same with one isotope of each element, and the same by relaxation times. Tunnelling between modes gives 73% of it, or 0.56 W/(m K), which is left out of the shares of the heat above. Our own correction for the longest sound waves, which phono3py's mesh samples poorly, gives 3% of the conductivity. In grains of 100 nm, whose walls scatter every phonon, it is 0.76 W/(m K), or 99% as much. Of the heat in those grains, tunnelling aside, half is carried below 36 cm⁻¹ and nine tenths below 499, and the lowest three branches carry 61%. Tunnelling isn't calculated again for the mean values without four-phonon scattering, with one isotope of each element and in grains, but is held at 0.56 W/(m K).", "By the fitted force constants, the lowest optical mode at Γ is 51 cm⁻¹, with 54% of its kinetic energy on Ta and 46% on F (19% on F1); and the lowest mode of the waves that double the cell, at q = (0, 0, 1/2), is 21 cm⁻¹, moving the atoms mostly along b, with 50% of its kinetic energy on Ta, 31% on F and 20% on Ag. Under 40 cm⁻¹ the fit can be off by tens of cm⁻¹, and can hide a weak instability.", "At 600 K its phonons are strongly damped. Heat then also shifts their frequencies, which is left out, and can change the value by a third or more.", "A separate calculation of its harmonic spectrum, by frozen waves, found no imaginary mode at its own wavevectors.", "The remaining notes are on the crystal's structure and ground state.", "Its volume ends 6% smaller than in the measured structure from which it began. The calculation leaves out thermal and zero-point expansion.", "The magnetic order is undecided, since the lowest states are too close to rank with confidence."]}, "run_times": {"this_property": ["Drawing of randomly displaced supercells: 2 s on 4 vCPUs (Intel Xeon).", "r²SCAN+rVV10 single point, 146 runs (spin-polarised): from 12 s (45 atoms, 2×2×2 k-mesh) to 82 s (75 atoms, 2×2×2 k-mesh) on 16 vCPUs, summing to 72 min.", "PBEsol+U single point, 4 runs (15 atoms, spin-polarised): from 8 s (24 k-points, light settings) to 14 s (48 k-points) on 4 vCPUs (AMD EPYC), summing to 41 s.", "PBEsol+U search for the lowest filling of the orbitals, 2 runs (15 atoms, spin-polarised, light settings): 7 s (12 k-points) and 13 s (18 k-points) on 4 vCPUs (AMD EPYC).", "PBEsol+U relaxation, 3 runs (15 atoms, spin-polarised): from 15 s (48 k-points, 2 steps) to 47 s (168 k-points, 2 steps) on 16 vCPUs (AMD EPYC), summing to 83 s.", "PBEsol+U single point with band energies, 2 runs (15 atoms, 168 k-points, spin-polarised): 24 s (bands at 67 k-points) and 34 s (bands at 145 k-points) on 16 vCPUs (AMD EPYC).", "PBEsol+U DFPT permittivity and Born charges with their ground state (15 atoms, 75 k-points, 144-point k-mesh for the field's response in a reduced basis, spin-polarised): 2.6 min on 16 vCPUs (AMD EPYC).", "phono3py and FourPhonon, phonon Boltzmann transport with three-phonon scattering and randomly sampled four-phonon processes, after a fit of force constants to given forces (15 atoms, 495 three-phonon q-points): 11 min on 16 vCPUs (AMD EPYC).", "Together these used 23 vCPU-hours."]}}